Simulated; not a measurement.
{"formula": "ScFeSi2", "space_group": "Pbam", "property": "magnetic moments under pressure", "method": {"name": "r²SCAN, from cells of slightly less and more volume with the shape and atoms relaxed, at 0 K", "program": "dft", "known_error": "In our tests of r²SCAN on three strongly magnetic metals, the net moment's fall with pressure was within 12% of the measured one in two of them, but three times too small in YFe₂, and in 29 crystals whose d ln m/d ln V was 1 or more, another meta-GGA found no magnetic order in half, and typically differed by a factor of two in the rest."}, "notes": ["The remaining notes are on the crystal's structure and ground state.", "A real form can lie above another if it is made at high pressure or temperature. DFT can also misrank two forms, as r²SCAN puts rutile above anatase, and hcp Co above bcc.", "r²SCAN puts the magnetic metals Cr, Fe and Co too low in energy beside many of their compounds, so one that has been made can seem unstable, most of all where that element is among its competing phases.", "r²SCAN can give a metal moments that are too large, or that the real one lacks, and can choose the wrong order."], "caution": "The crystal's structure or ground state is in some doubt; see the notes after the results.", "values": {"log_moment_slope_with_log_volume": 3.09, "hydrostatic_bulk_modulus_GPa": 123}, "structure": {"cell": {"a": 8.977, "b": 9.674, "c": 7.85}, "sites": [["Sc", "4g", 0.1681, 0.1787, 0], ["Sc", "8i", 0.1719, 0.4544, 0.2439], ["Fe", "4e", 0, 0, 0.2454], ["Fe", "8i", 0.0832, 0.7503, 0.2504], ["Si", "4g", 0.0392, 0.6229, 0], ["Si", "4g", 0.1257, 0.8949, 0], ["Si", "4h", 0.0395, 0.629, 0.5], ["Si", "4h", 0.1128, 0.9021, 0.5], ["Si", "8i", 0.1642, 0.1814, 0.3506]], "relaxed_in": "r²SCAN", "starting_structure": "a calculated one from the Materials Project"}, "ground_state": {"method": "r²SCAN", "program": "dft", "energy_above_hull_meV_per_atom": 39, "magnetic_order": "antiferromagnetic"}, "notes_on_the_results": {"notes": ["With 2% less and more volume (steps of 0.02 in ln V), and the shape and atoms relaxed, in the same magnetic order, the pressure changes by +2.58 and −2.33 GPa, which is a bulk modulus of 123 GPa. Each 1% of volume changes a by 0.41%, b by 0.33% and c by 0.25%.", "The integral of the spin density's size, which is 0.54 μB per atom, changes by −6.21% when squeezed and by +6.16% when stretched, so d ln m/d ln V is 3.09.", "The remaining notes are on the crystal's structure and ground state.", "Another structure of this formula, one from the Materials Project in space group Cmce, lies 7 meV per atom below the crystal."]}, "run_times": {"this_property": ["r²SCAN relaxation in a fixed cell, 6 runs (48 atoms, 150 k-points, spin-polarised): from 5.5 min (2 steps) to 17 min (5 steps) on 16 vCPUs (Intel Xeon), summing to 59 min."]}}